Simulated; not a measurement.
{"formula": "Tl2CeSnTe4", "space_group": "P2/m", "property": "orbital make-up of the electronic states", "method": {"name": "r²SCAN+rVV10, with Löwdin's projections of the states", "program": "our DFT code", "known_error": "In our tests on 61 crystals, our DFT code and VASP agreed within 0.05 eV on a centre and 1 point on a share nine times in ten, but another choice of orbitals often changes a share by 10 to 60% of itself, and typically moves a centre by 0.1 eV, or by 0.3 for an early metal's d and 0.7 for a metal's p."}, "notes": ["Our DFT code projects the states on free atoms' orbitals, made orthogonal by Löwdin's method, and our own script averages over energy, so counts and shares are approximate.", "A shell's centre is the mean energy of the middle 80% of its filled states, over all its element's atoms, and its marks are the means around their 10% and 90% points. Its count includes its share of the bonds, so a formally empty shell has one too.", "Densities of states are of both spins, and are converged to about 5%, except beside narrow peaks and in dips. Those at the Fermi level are averaged over about 0.1 eV, so beside a steep edge they take in its tail.", "The rest of the states lies in shells that aren't named, such as most elements' outer s, or in no orbital, as between the atoms. Most metals' empty p shells aren't projected on, so their neighbours' counts and shares take in part of that weight.", "The d shell of Ce is wide enough to take in part of the neighbours' states, so its weight in the filled states and at the Fermi level can be too high.", "These states are calculated without spin–orbit coupling, which would split Ce 4f, Sn 5p, Te 5p and Tl 6p.", "The remaining notes are on the crystal's structure and ground state.", "r²SCAN leaves the 4f electron of trivalent Ce at the Fermi level, which can make an insulator a metal. A partly filled 4f shell has several states in r²SCAN, and a calculation can end in one that is up to 0.1 eV per atom above the lowest.", "r²SCAN+rVV10 can give a metal moments that are too large, or that the real one lacks, and can choose the wrong order."], "values": {"filled_shells": {"Tl 6s": {"electrons_per_atom": 1.9, "centre_eV": -4.73, "lower_mark_eV": -6.1, "upper_mark_eV": -0.9}, "Tl 6p": {"electrons_per_atom": 1.1, "centre_eV": null, "lower_mark_eV": null, "upper_mark_eV": -1.0}, "Ce 5d": {"electrons_per_atom": 2.0, "centre_eV": null, "lower_mark_eV": null, "upper_mark_eV": -0.6}, "Ce 4f": {"electrons_per_atom": 1.0, "centre_eV": -0.32, "lower_mark_eV": -1.5, "upper_mark_eV": 0.0}, "Sn 5s": {"electrons_per_atom": 1.8, "centre_eV": -6.0, "lower_mark_eV": -9.3, "upper_mark_eV": -0.5}, "Sn 5p": {"electrons_per_atom": 2.0, "centre_eV": null, "lower_mark_eV": null, "upper_mark_eV": -1.6}, "Te 5s": {"electrons_per_atom": 1.7, "centre_eV": -10.62, "lower_mark_eV": -11.4, "upper_mark_eV": -8.3}, "Te 5p": {"electrons_per_atom": 4.3, "centre_eV": -1.97, "lower_mark_eV": -4.5, "upper_mark_eV": -0.7}}, "states_at_the_fermi_level_per_eV_per_atom": 0.92, "mean_states_per_eV_per_atom_in_ranges_from_the_fermi_level": {"−1.5 to 0 eV": 0.8, "−0.3 to 0 eV": 0.73, "0 to 0.3 eV": 0.43, "0 to 1.5 eV": 0.61}, "shares_at_the_fermi_level_percent": {"Ce 4f": 65, "Te 5p": 20, "Sn 5s": 7, "Ce 5d": 3, "Tl 6p": 2, "Tl 6s": 2, "the rest": 1}, "states_at_the_fermi_level_per_eV_per_atom_of_its_element": {"Tl 6s": 0.069, "Tl 6p": 0.076, "Ce 5d": 0.23, "Ce 4f": 4.73, "Sn 5s": 0.49, "Sn 5p": 0.034, "Te 5s": 0.005, "Te 5p": 0.37}}, "structure": {"cell": {"a": 7.959, "b": 4.399, "c": 8.308, "beta": 107.81}, "sites": [["Tl", "1a", 0, 0, 0], ["Tl", "1e", 0.5, 0.5, 0], ["Ce", "1f", 0, 0.5, 0.5], ["Sn", "1g", 0.5, 0, 0.5], ["Te", "2m", 0.2431, 0, 0.723], ["Te", "2n", 0.2599, 0.5, 0.2772]], "relaxed_in": "r²SCAN+rVV10", "starting_structure": "a calculated one from the Alexandria database"}, "ground_state": {"method": "r²SCAN+rVV10", "program": "our DFT code", "energy_above_hull_meV_per_atom": 37, "magnetic_order": "antiferromagnetic"}, "notes_on_the_results": {"notes": ["Part of Tl 6p lies far down, among the s bands, which pull its lower mark down to −10.8 eV, and can pull its centre too, which comes out at −3.70 eV, so neither is given as a value.", "Part of Ce 5d lies far down, among the s bands, which pull its lower mark down to −9.3 eV, and can pull its centre too, which comes out at −2.60 eV, so neither is given as a value.", "Part of Sn 5p lies far down, among the s bands, which pull its lower mark down to −10.2 eV, and can pull its centre too, which comes out at −3.51 eV, so neither is given as a value.", "Energies are from the Fermi level, and states are counted down to −12 eV, or −17 for Tl 6s, Tl 6p, Ce 5d, Sn 5s, Sn 5p, Te 5s and Te 5p. A shell may have gaps between its marks, so its centre is a mean and needn't be a level. Weight in a distant band can pull a mark far out, and the centre too.", "Within 1.5 eV of the Fermi level the density of states, per eV and atom and averaged over about 0.1 eV, is highest (3.24) at the upper end of that range. Unaveraged, it is under 0.002, as in a gap or a very light band, from about +0.53 to +0.78 eV."]}, "run_times": {"this_property": ["Our DFT code, r²SCAN+rVV10 single point with density of states (16 atoms, 96 k-points, 525-point k-mesh for the density of states, spin-polarised): 5.5 min on 16 vCPUs (Intel Xeon)."]}}